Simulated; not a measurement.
{"formula": "Mg3Al", "space_group": "I4/mmm", "property": "relaxed structure and formation energy", "method": {"name": "r²SCAN", "program": "dft", "known_error": "On alloys and other crystals with few anions or none in our tests, it missed measured formation enthalpies by 0.05 eV per atom and volumes by 1.5% on average. Its competing phases and elements may have used any of our builds. Put on one zero, their energies agreed within 0.13 meV per atom in nine of ten, but about one magnetic run in fifty ended in another state."}, "notes": ["A learned potential took the relaxation's first steps, and DFT finished it. No distortion of lower symmetry was looked for, except any that an order of spins or orbitals brings, so the crystal may be unstable against one.", "The hull is built from a list of measured and predicted phases of these elements, in the same method. Most of those were relaxed by a learned potential and then loosely by DFT, which in a few left the potential's cell as it was.", "The states at the Fermi level are averaged over about 0.1 eV.", "A label such as Mg1 counts that element's sites, in the structure's order.", "The formation energy is relative to hcp Mg and fcc Al."], "structure": {"cell": {"a": 4.363, "c": 8.698}, "sites": [["Mg", "2a", 0, 0, 0], ["Mg", "4d", 0, 0.5, 0.25], ["Al", "2b", 0, 0, 0.5]], "relaxed_in": "r²SCAN", "before_relaxation": {"source": "a calculated one from the Alexandria database", "space_group": "I4/mmm", "cell": {"a": 4.41, "c": 8.675}, "sites": [["Mg", "2a", 0, 0, 0], ["Mg", "4d", 0, 0.5, 0.25], ["Al", "2b", 0, 0, 0.5]]}}, "values": {"formation_energy_eV_per_atom": 0.023, "energy_above_hull_meV_per_atom": 34, "cohesive_energy_eV_per_atom": 2.16, "band_gap_eV": 0.0, "states_at_fermi_level_per_eV_per_atom": 0.38, "unenhanced_sommerfeld_coefficient_mJ_per_K2_per_mol_of_atoms": 0.9, "density_g_per_cm3": 2.0, "volume_Å3_per_atom": 20.7, "magnetic_order": "none", "dimensions_of_bonding": 3, "is_polar": false, "nearest_neighbours_Å": {"Mg–Al": 3.08, "Mg–Mg": 3.08}, "neighbours": {"Mg1": "8 Mg at 3.08 Å and 4 Al at 3.09 Å [cuboctahedron]", "Mg2": "8 Mg (4 at 3.08 and 4 at 3.09 Å) and 4 Al at 3.08 Å [cuboctahedron]", "Al": "12 Mg (8 at 3.08 and 4 at 3.09 Å) [cuboctahedron]"}, "lowest_mixture_of_other_formulas": [{"formula": "Mg3Al2", "space_group": "P4_132", "share_of_atoms": 0.625, "formation_energy_eV_per_atom": -0.018, "structure_is_from": "OQMD"}, {"formula": "Mg", "share_of_atoms": 0.375}], "energy_above_that_mixture_meV_per_atom": 34}, "notes_on_the_results": {"notes": ["Another structure of this formula, one from the Materials Project in space group P6_3/mmc, lies 15 meV per atom below the crystal. That structure has a formation energy of 0.008 eV per atom and 20.6 Å³ per atom, and is listed with 8 atoms in its primitive cell. On its own mesh of k-points, that structure's gap is zero in r²SCAN.", "No lower state came from starting with parallel or opposed spins."]}, "run_times": {"relaxation_and_ground_state": ["The learned potential PET-MAD, first guess at the structure, which DFT may not use (4 atoms): 15 s on 4 vCPUs (AMD EPYC).", "r²SCAN single point, 9 runs: from 3 s (4 atoms, 392 k-points, light settings) to 12 s (8 atoms, 216 k-points, spin-polarised, light settings) on 4 vCPUs, summing to 61 s.", "r²SCAN single point (8 atoms, 256 k-points, spin-polarised, light settings): 4 s on 16 vCPUs (AMD EPYC).", "r²SCAN relaxation (4 atoms, 432 k-points, 5 steps): 8 s on 4 vCPUs (Intel Xeon).", "r²SCAN relaxation (4 atoms, 15×15×15 k-mesh, 7 steps): 20 s on 16 vCPUs (Intel Xeon).", "r²SCAN single point with band energies (4 atoms, 600 k-points, bands at 307 k-points): 8 s on 4 vCPUs (AMD EPYC).", "Together these used 13 vCPU-minutes."]}}